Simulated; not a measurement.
{"formula": "ZrFe2Si2", "space_group": "I4/mmm", "property": "surface energy and work function", "of": {"face": "(1 0 3)", "termination": "Fe, with Si at 0.19 Å beneath it as cut"}, "method": {"name": "r²SCAN on a slab", "program": "dft", "known_error": "In our r²SCAN tests on four faces of Fe and Ni, work functions were 0.25 to 1.0 eV too low, and Fe's mean surface energy matched measurement; other magnets' are untested."}, "notes": ["The slab was started in the crystal's magnetic order, and no other was tried at the face.", "The surface stress is rough: in our test on one face of a metal, it went from 0.8 to 1.9 N/m with the mesh and the thickness.", "The moments are sizes, for each element's outermost atoms, however deep those lie. Each is within a sphere whose radius is about 0.4 of its atom's shortest bond, so a change in that bond at the face changes the value by that alone.", "The cut breaks 21.4 Zr–Fe (3.22 Å), 14.3 Zr–Si (2.84 Å), 7.1 Fe–Fe (2.60 Å), 7.1 Fe–Si (2.37 Å), 3.6 Si–Si (2.30 Å) and 3.6 Zr–Zr (3.68 Å) bonds per nm², for the two new faces together.", "The slab is bare and stoichiometric. A learned potential (PET-OMat) chose its cut and starting positions, from which r²SCAN relaxed it. A reconstruction may have been missed, and no other thickness was tried.", "The remaining notes are on the crystal's structure and ground state.", "r²SCAN can give a metal moments that are too large, or that the real one lacks, and can choose the wrong order."], "caution": "The crystal's structure or ground state is in some doubt; see the notes after the results.", "structure": {"cell": {"a": 3.676, "c": 10.563}, "sites": [["Zr", "2a", 0, 0, 0], ["Fe", "4d", 0, 0.5, 0.25], ["Si", "4e", 0, 0, 0.3912]], "relaxed_in": "r²SCAN", "starting_structure": "a calculated one from the Materials Project", "slab": {"atoms": 50, "thickness_A": 12.7, "surface_cell": {"a": 3.68, "b": 15.27, "gamma": 90.0}}}, "values": {"surface_energy_J_per_m2": 1.78, "work_function_eV": 4.26, "tensile_surface_stress_averaged_over_directions_N_per_m": 0.9, "outer_atoms_move_out_from_slab_middle_A": {"Fe": -0.35}, "moment_within_spheres_of_topmost_atoms_μB": {"Fe": 2.46}, "their_moment_within_spheres_in_the_crystal_μB": {"Fe": 2.56}}, "ground_state": {"method": "r²SCAN", "program": "dft", "energy_above_hull_meV_per_atom": 0, "magnetic_order": "antiferromagnetic"}, "notes_on_the_results": {"notes": ["The remaining notes are on the crystal's structure and ground state.", "The crystal's relaxation moved far from the starting structure."]}, "run_times": {"this_property": ["The learned potential PET-OMat, first guess at the structure, which DFT may not use (10 atoms): 10 s on 4 vCPUs (AMD EPYC).", "The learned potential PET-OMat, screening and relaxations of candidate slabs, 3 runs (at most 96 atoms): from 38 s (1 face) to 3.9 min (12 faces) on 16 vCPUs (AMD EPYC), summing to 5.7 min.", "r²SCAN relaxation in a fixed cell, 4 runs (spin-polarised, cell with vacuum): from 57 s (20 atoms, 100 k-points, 8 steps) to 2.6 min (50 atoms, 30 k-points, 6 steps) on 16 vCPUs (AMD EPYC), summing to 8.0 min.", "r²SCAN single point, 8 runs (spin-polarised): from 16 s (10 atoms, 1,575 k-points) to 2.5 min (40 atoms, 120 k-points, cell with vacuum) on 16 vCPUs (AMD EPYC), summing to 8.2 min.", "Together these used 5.8 vCPU-hours.", "These runs were for 4 cuts of its faces together."]}}